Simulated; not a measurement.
{"formula": "Y4MnS7", "space_group": "Cm", "property": "band gap", "method": {"name": "HSE06, without phonons or spin–orbit coupling", "program": "dft", "known_error": "In our tests on eight chalcogenides of divalent manganese, HSE06 missed the measured gap by 0.3 eV on average, and was about 1 eV too narrow in the one oxide."}, "notes": ["Whether the gap is direct is judged in the zone of the magnetic cell, which is twice as large as the crystal's primitive cell and folds its bands.", "The remaining notes are on the crystal's structure and ground state.", "r²SCAN can choose the wrong magnetic order, or give one to a crystal that really has none."], "structure": {"cell": {"a": 12.553, "b": 3.806, "c": 11.473, "beta": 105.22}, "sites": [["Y", "2a", 0, 0, 0], ["Y", "2a", 0.1179, 0, 0.4387], ["Y", "2a", 0.3073, 0, 0.2023], ["Y", "2a", 0.6929, 0, 0.7967], ["Mn", "2a", 0.8893, 0, 0.5846], ["S", "2a", 0.0368, 0, 0.7822], ["S", "2a", 0.2724, 0, 0.6525], ["S", "2a", 0.3393, 0, 0.9534], ["S", "2a", 0.5041, 0, 0.5167], ["S", "2a", 0.6602, 0, 0.0578], ["S", "2a", 0.7483, 0, 0.3667], ["S", "2a", 0.9642, 0, 0.2216]], "relaxed_in": "r²SCAN", "starting_structure": "a calculated one from the Materials Project"}, "values": {"band_gap_eV": 1.82, "gap_type": "indirect", "least_direct_gap_eV": 2.03}, "ground_state": {"method": "r²SCAN", "program": "dft", "energy_above_hull_meV_per_atom": 34, "band_gap_eV": 1.13, "magnetic_order": "antiferromagnetic"}, "run_times": {"this_property": ["HSE06 single point with band energies (24 atoms, 18 k-points, bands at 8 k-points, spin-polarised): 2.1 min on 32 vCPUs (AMD EPYC)."]}}